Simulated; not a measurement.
{"formula": "La6IrP2S3", "space_group": "C2/m", "property": "Mössbauer parameters", "of": {"nucleus": "193Ir"}, "method": {"name": "r²SCAN+rVV10", "program": "dft", "known_error": "These runs use's own PAW data, which differ from the ground state's."}, "notes": ["Spin–orbit coupling is left out, which can move the gradients at and beside Ir. In our tests it moved some heavy elements' by next to nothing, and Bi's in Bi₂Se₃ by over half."], "values": {"sites": {"Ir": {"isomer_shift_mm_per_s": 3.79, "quadrupole_splitting_mm_per_s": 2.84, "Vzz_1e21_V_per_m2": 17.4, "asymmetry": 0.62, "Vzz_axis": "towards a neighbouring La"}}}, "structure": {"cell": {"a": 18.281, "b": 4.191, "c": 8.495, "beta": 103.32}, "sites": [["La", "4i", 0.1612, 0, 0.0853], ["La", "4i", 0.1685, 0, 0.5817], ["La", "4i", 0.4996, 0, 0.7561], ["Ir", "2a", 0, 0, 0], ["P", "4i", 0.3339, 0, 0.6642], ["S", "2c", 0, 0, 0.5], ["S", "4i", 0.3306, 0, 0.166]], "relaxed_in": "r²SCAN+rVV10", "starting_structure": "a calculated one from the Alexandria database"}, "ground_state": {"method": "r²SCAN+rVV10", "program": "dft", "energy_above_hull_meV_per_atom": 38, "magnetic_order": "none"}, "notes_on_the_results": {"notes": ["The parameters are for atoms at rest. Velocities are for the γ ray of 73 keV. The splitting has the sign of eQVzz, for the ground level's tabulated quadrupole moment Q of +751 mb (Stone, IAEA, INDC(NDS)-0833, 2021).", "By Löwdin's projections in the DFT code, Ir's d orbitals hold 8.19 electrons, and dxy + dx²−y² − (dxz + dyz)/2 − dz² is +0.04, with z along the axis of Vzz. These counts move charge from anions to cations, so they compare only between sites with like neighbours, and to about 0.03 electron. A positive imbalance makes Vzz more positive, but uneven p orbitals, which aren't counted, often outweigh it.", "The isomer shift is against Ir metal, from the density at the nucleus by a straight line that is fitted to the measured shifts of 7 sites. So few sites make the known error itself unsure, and five of them are complex ions, which we calculated in salts of our own choice."]}, "run_times": {"this_property": ["r²SCAN+rVV10 single point with electric field gradients (12 atoms, 648 k-points): 3.0 min on 4 vCPUs (Intel Xeon).", "r²SCAN+rVV10 single point with electric field gradients on a coarser k-mesh as a check (12 atoms, 288 k-points): 2.3 min on 4 vCPUs (Intel Xeon).", "r²SCAN+rVV10 single point (12 atoms, 288 k-points): 20 s on 16 vCPUs (AMD EPYC).", "Together these used 26 vCPU-minutes."]}}